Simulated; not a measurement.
{"formula": "Ba6RhPtAg", "space_group": "P-31c", "property": "relaxed structure and formation energy", "method": {"name": "r²SCAN", "program": "our DFT code", "known_error": "On alloys and other crystals with few anions or none in our tests, it missed measured formation enthalpies by 0.05 eV per atom and volumes by 1.5% on average. Its competing phases and elements may have used any of our builds. Put on one zero, their energies agreed within 0.13 meV per atom in nine of ten, but about one magnetic run in fifty ended in another state."}, "notes": ["A learned potential took the relaxation's first steps, and DFT finished it. No distortion of lower symmetry was looked for, except any that an order of spins or orbitals brings, so the crystal may be unstable against one.", "The values with spin–orbit coupling rest on a further run, with no atom moved. All the others leave it out. In our tests on six compounds, our DFT code and VASP differed by 0.01 eV per atom on average in the coupling's effect on the formation energy.", "The hull is built from a list of measured and predicted phases of these elements, in the same method. Most of those were relaxed by a learned potential and then loosely by DFT, which in a few left the potential's cell as it was.", "In our tests the cohesive energies of 22 transition metals missed by 0.4 eV per atom on average, and a compound carries its elements' errors in proportion.", "The states at the Fermi level are averaged over about 0.1 eV.", "The formation energy is relative to bcc Ba, fcc Rh, fcc Pt and fcc Ag.", "Our list of phases has no other structure of this formula, so none was compared."], "values": {"formation_energy_eV_per_atom": -0.38, "energy_above_hull_meV_per_atom": 20, "cohesive_energy_eV_per_atom": 3.29, "band_gap_eV": 0.0, "states_at_fermi_level_per_eV_per_atom": 0.55, "unenhanced_sommerfeld_coefficient_mJ_per_K2_per_mol_of_atoms": 1.29, "density_g_per_cm3": 4.97, "volume_Å3_per_atom": 45.65, "magnetic_order": "none", "formation_energy_with_spin_orbit_eV_per_atom": -0.362, "band_gap_with_spin_orbit_eV": 0.0, "states_at_fermi_level_with_spin_orbit_per_eV_per_atom": 0.56, "dimensions_of_bonding": 3, "is_polar": false, "nearest_neighbours_Å": {"Ba–Rh": 3.06, "Ba–Pt": 3.13, "Ba–Ag": 3.45}, "neighbours": {"Ba": "1 Rh at 3.06 Å, 1 Pt at 3.13 Å and 1 Ag at 3.45 Å", "Rh": "6 Ba at 3.06 Å [octahedron]", "Pt": "6 Ba at 3.13 Å [octahedron, angles 84 to 92°]", "Ag": "6 Ba at 3.45 Å [octahedron]"}, "lowest_mixture_of_other_formulas": [{"formula": "Ba3Rh", "space_group": "C2/m", "share_of_atoms": 0.444, "formation_energy_eV_per_atom": -0.224, "structure_is_by_analogy": true}, {"formula": "Ba2Pt", "space_group": "R-3m", "share_of_atoms": 0.333, "formation_energy_eV_per_atom": -0.723, "structure_is_from": "Alexandria"}, {"formula": "BaAg", "space_group": "Pnma", "share_of_atoms": 0.222, "formation_energy_eV_per_atom": -0.267, "structure_is_from": "the Materials Project"}], "energy_above_that_mixture_meV_per_atom": 20}, "structure": {"cell": {"a": 7.879, "c": 15.285}, "sites": [["Ba", "12i", 0.007, 0.3527, 0.1363], ["Rh", "2c", "1/3", "2/3", 0.25], ["Pt", "2d", "2/3", "1/3", 0.25], ["Ag", "2b", 0, 0, 0]], "relaxed_in": "r²SCAN", "before_relaxation": {"source": "a calculated one from the Alexandria database", "space_group": "P-31c", "cell": {"a": 7.949, "c": 15.32}, "sites": [["Ba", "12i", 0.0058, 0.3509, 0.1355], ["Rh", "2c", "1/3", "2/3", 0.25], ["Pt", "2d", "2/3", "1/3", 0.25], ["Ag", "2b", 0, 0, 0]]}}, "notes_on_the_results": {"notes": ["No lower state came from starting with parallel spins."]}, "run_times": {"relaxation_and_ground_state": ["The learned potential PET-MAD, first guess at the structure, which DFT may not use (18 atoms): 21 s on 4 vCPUs (AMD EPYC).", "Our DFT code, r²SCAN single point, 2 runs (18 atoms): 20 s (48 k-points, light settings) and 64 s (18 k-points, spin-polarised) on 4 vCPUs.", "Our DFT code, r²SCAN single point, 2 runs (18 atoms, 48 k-points, spin-polarised, light settings): 15 to 17 s each on 16 vCPUs (AMD EPYC).", "Our DFT code, r²SCAN relaxation, 2 runs (18 atoms): 26 s (75 k-points, 5 steps) and 27 s (150 k-points, 2 steps) on 16 vCPUs (AMD EPYC).", "Our DFT code, r²SCAN single point with band energies (18 atoms, 75 k-points, bands at 54 k-points): 31 s on 16 vCPUs (AMD EPYC).", "Our DFT code, r²SCAN single point with density of states (18 atoms, 32 k-points, 256-point k-mesh for the density of states): 21 s on 16 vCPUs (AMD EPYC).", "Our DFT code, r²SCAN+SOC single point with density of states (18 atoms, 32 k-points, 256-point k-mesh for the density of states): 48 s on 16 vCPUs (AMD EPYC).", "Together these used 56 vCPU-minutes."]}}